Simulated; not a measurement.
{"formula": "SrPt3P", "space_group": "P4/nmm", "property": "relaxed structure and formation energy", "method": {"name": "r²SCAN", "program": "our DFT code", "known_error": "On compounds other than oxides and halides in our tests, it missed measured formation enthalpies by 0.06 eV per atom and volumes by 1.6% on average. Its competing phases and elements may have used any of our builds. Put on one zero, their energies agreed within 0.13 meV per atom in nine of ten, but about one magnetic run in fifty ended in another state."}, "notes": ["A learned potential took the relaxation's first steps, and DFT finished it. No distortion of lower symmetry was looked for, except any that an order of spins or orbitals brings, so the crystal may be unstable against one.", "The values with spin–orbit coupling rest on a further run, with no atom moved. All the others leave it out. In our tests on six compounds, our DFT code and VASP differed by 0.01 eV per atom on average in the coupling's effect on the formation energy.", "The hull is built from a list of measured and predicted phases of these elements, in the same method. Most of those were relaxed by a learned potential and then loosely by DFT, which in a few left the potential's cell as it was.", "In our tests the cohesive energies of 22 transition metals missed by 0.4 eV per atom on average, and a compound carries its elements' errors in proportion.", "The states at the Fermi level are averaged over about 0.1 eV.", "A label such as Pt1 counts that element's sites, in the structure's order.", "The formation energy is relative to fcc Sr (ferromagnetic in r²SCAN, unlike the real metal; the moments lower that metal by about 8 meV per Sr atom), fcc Pt and black P (measured enthalpies usually start from red P or else from white P, which lies higher)."], "values": {"formation_energy_eV_per_atom": -0.937, "energy_above_hull_meV_per_atom": 0, "cohesive_energy_eV_per_atom": 5.38, "band_gap_eV": 0.0, "states_at_fermi_level_per_eV_per_atom": 0.44, "unenhanced_sommerfeld_coefficient_mJ_per_K2_per_mol_of_atoms": 1.04, "density_g_per_cm3": 12.68, "volume_Å3_per_atom": 18.43, "magnetic_order": "none", "formation_energy_with_spin_orbit_eV_per_atom": -0.892, "band_gap_with_spin_orbit_eV": 0.0, "states_at_fermi_level_with_spin_orbit_per_eV_per_atom": 0.46, "dimensions_of_bonding": 3, "is_polar": false, "nearest_neighbours_Å": {"Pt–P": 2.24, "Sr–Pt": 3.01}, "neighbours": {"Sr": "12 Pt (4 at 3.01 and 8 at 3.40 Å) and 4 P at 3.28 Å", "Pt1": "1 P at 2.24 Å, 4 Pt at 2.85 Å and 4 Sr at 3.01 Å", "Pt2": "2 P at 2.39 Å (180° apart), 6 Pt (2 at 2.85 and 4 at 2.92 Å) and 4 Sr at 3.40 Å", "P": "5 Pt (1 at 2.24 and 4 at 2.39 Å) and 4 Sr at 3.28 Å"}, "lowest_mixture_of_other_formulas": [{"formula": "Sr2Pt8P", "space_group": "Amm2", "share_of_atoms": 0.4, "formation_energy_eV_per_atom": -0.791, "structure_is_by_analogy": true}, {"formula": "SrPt6P2", "space_group": "Pa-3", "share_of_atoms": 0.327, "formation_energy_eV_per_atom": -0.749, "structure_is_from": "the Materials Project"}, {"formula": "SrPtP", "space_group": "P2_13", "share_of_atoms": 0.273, "formation_energy_eV_per_atom": -1.261, "structure_is_by_analogy": true}], "energy_above_that_mixture_meV_per_atom": -31}, "measured": ["Measured: Sommerfeld coefficient 2.54 mJ/(K²·mol of atoms) (polycrystal, specific heat).", "Measured: band gap 0 eV (a metal, no gap)."], "structure": {"origin_choice": 2, "cell": {"a": 5.834, "c": 5.416}, "sites": [["Sr", "2a", 0.75, 0.25, 0], ["Pt", "2c", 0.25, 0.25, 0.1367], ["Pt", "4e", 0, 0, 0.5], ["P", "2c", 0.25, 0.25, 0.724]], "relaxed_in": "r²SCAN", "before_relaxation": {"source": "a calculated one from the Materials Cloud three-dimensional crystals database, as copied in the data set Massive Atomic Diversity", "space_group": "P4/nmm", "origin_choice": 2, "cell": {"a": 5.774, "c": 5.391}, "sites": [["Sr", "2a", 0.75, 0.25, 0], ["Pt", "2c", 0.25, 0.25, 0.1422], ["Pt", "4e", 0, 0, 0.5], ["P", "2c", 0.25, 0.25, 0.7283]]}}, "notes_on_the_results": {"notes": ["Through its 4 P, Sr shares edges with 4 Sr, and corners with 4 Sr (Sr–P–Sr 126°). That count leaves out Pt.", "Another structure of this formula, one built by analogy with a form of SrPd₃P, in space group P4mm, lies 10 meV per atom above the crystal.", "The relaxed crystal is itself among the listed phases, one from our own calculations.", "No lower state came from starting with parallel spins."]}, "run_times": {"relaxation_and_ground_state": ["Our DFT code, r²SCAN single point, 5 runs (10 atoms): from 9 s (180 k-points, light settings) to 19 s (490 k-points) on 4 vCPUs (AMD EPYC), summing to 67 s.", "Our DFT code, r²SCAN relaxation (10 atoms, 200 k-points, 4 steps): 14 s on 4 vCPUs (AMD EPYC).", "Our DFT code, r²SCAN single point with band energies (10 atoms, 250 k-points, bands at 138 k-points): 8 s on 16 vCPUs (AMD EPYC).", "Our DFT code, r²SCAN single point with density of states (10 atoms, 108 k-points, 864-point k-mesh for the density of states): 18 s on 4 vCPUs (AMD EPYC).", "Our DFT code, r²SCAN+SOC single point with density of states (10 atoms, 108 k-points, 864-point k-mesh for the density of states): 20 s on 16 vCPUs (AMD EPYC).", "Together these used 14 vCPU-minutes."]}}